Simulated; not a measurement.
{"formula": "YSc2Fe9", "space_group": "R-3m", "property": "magnetic ground state among collinear orders", "method": {"name": "r²SCAN", "program": "dft", "known_error": "On metals of V to Ni other than oxides and halides in our tests, it told rightly whether a magnet has a net moment or is an antiferromagnet in 82 of 96, made strong magnets' net moments 14% too large on average, and gave moments to 13 of 22 that have no magnetic order. Its competing phases and elements may have used any of our builds. Put on one zero, their energies agreed within 0.13 meV per atom in nine of ten, but about one magnetic run in fifty ended in another state."}, "notes": ["The moments are spins alone, and a site's is that within a sphere whose radius is about 0.4 of its atom's shortest bond.", "A label such as Fe1 counts that element's sites, in the structure's order.", "Moments that are too large can reverse the polarisation's sign, as they do in iron.", "r²SCAN puts the magnetic metals Cr, Fe and Co too low in energy beside many of their compounds, so one that has been made can seem unstable, most of all where that element is among its competing phases.", "In our tests r²SCAN made most magnetic metals' net moments too large, a few by over half. A weak moment can be several times too large, and even a large one may not be real."], "caution": "Some of these results are doubtful; see the notes after them.", "values": {"magnetic_order": "ferrimagnetic", "kind_of_order_is_decided_in_this_method": true, "net_moment_μB_per_formula_unit": 18.91, "magnetisation_T": 1.25, "site_moments_μB": {"Y": -0.37, "Sc": -0.7, "Fe1": 2.45, "Fe2": 2.66, "Fe3": 2.62}, "spin_polarisation_at_fermi_level_percent": -43, "list_of_orders": [{"order": "parallel spins on Fe1, Fe2 and Fe3 with Sc opposed", "energy_meV_per_magnetic_atom": 0}, {"order": "spins opposed in none of the Fe2–Fe3 pairs at 2.46 Å, none of the Fe1–Fe3 pairs at 2.47 Å and all of the Fe2–Fe3 pairs at 2.48 Å", "energy_meV_per_magnetic_atom": 109}, {"order": "spins opposed in all of the Fe2–Fe3 pairs at 2.46 Å, none of the Fe1–Fe3 pairs at 2.47 Å and none of the Fe2–Fe3 pairs at 2.48 Å", "energy_meV_per_magnetic_atom": 117}]}, "structure": {"cell": {"a": 5.051, "c": 23.95}, "sites": [["Y", "3a", 0, 0, 0], ["Sc", "6c", 0, 0, 0.1439], ["Fe", "3b", 0, 0, 0.5], ["Fe", "6c", 0, 0, 0.3329], ["Fe", "18h", 0.1666, 0.8334, 0.2501]], "relaxed_in": "r²SCAN", "starting_structure": "a calculated one from the Alexandria database"}, "ground_state": {"method": "r²SCAN", "program": "dft", "energy_above_hull_meV_per_atom": 11}, "notes_on_the_results": {"notes": ["By their coarse meshes of k-points, the list's energies can be several meV off.", "The polarisation is averaged over about 0.1 eV, and is negative since it favours the minority spin.", "This is the lowest state found from 15 collinear starts. The list's distances and energies, per Fe, are from rougher runs with fewer k-points, on the structure relaxed from parallel spins. With the two compared states relaxed and with the full k-points, the best other state whose large spins aren't parallel lies 98 meV per Fe higher. The list leaves out further states, from +166 up."]}}